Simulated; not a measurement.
{"what": "The passage of one Au atom through monolayer 1H-WSe₂ with a vacancy of one W and all its six Se neighbours.", "series": ["Metals through monolayer 1H-WSe₂ with a vacancy of one W and all its six Se neighbours (the metal changes)", "Au through openings in monolayer 1H-WSe₂ (the opening changes)"], "method": "Plane-wave PAW DFT in our DFT code, with a smooth cutoff about 450 eV, Gaussian smearing of 0.01 eV, a dipole correction and a search for lower electronic states at each minimum and top. Structures, and every value that names no other method, are from r²SCAN+rVV10 on Γ alone, at its own lattice constant. The values of HSE06+rVV10, rev-vdW-DF2, RPBE are single points at those structures, and not their own minima or saddles. HSE06's rVV10 has our DFT code's own fitted damping. RPBE has no dispersion. Each value under energies includes the change that r²SCAN+rVV10 gave on a Γ-centred 3×3 k-mesh. The periodic cell is neutral, with one guest, and the sheet free-standing, with no substrate, metal film or field. Energies are static, with no zero-point or thermal terms, and with collinear spin and no spin–orbit coupling.", "search": "The learned potential PET-MAD-S 1.6 proposed the structures: it dropped the atom on up to ten spots of each face (or of one, where they're alike) and put it at 16 random places in the sheet, all within 3.9 Å of the defect's middle. The minima and tops given here were then relaxed in r²SCAN+rVV10, with every atom free and the cell fixed, the tops by a climbing elastic band. The atom was also dropped into the widest channel in r²SCAN+rVV10 itself. The path is the lowest over all those hops, which may be joined through copies by symmetry. Hops that looked far lower than the highest weren't climbed. No path was tried on which the atom stays behind in place of one of the sheet's, so a lower route may exist. The landings and the path were chosen on the coarser k-mesh. In choosing the deepest minimum, one more within 0.15 eV of the lowest was also compared on the finer one.", "lab_check": "The barriers are unchecked, as we found no measured one for a metal's passage through a known opening. Against related measurements, mostly on supported sheets or bulk crystals, r²SCAN+rVV10 missed two of our marks. Taking a top under the free atom's energy plus 0.3 eV as passable, it gave 4 of 5 reported outcomes (3 of them inferred with DFT's help), but not the only one that was blocked, Au at bilayer silica. For K on graphene it gave a binding 46% (0.46 eV) stronger, and a height just over 7% lower, than those on graphite, against marks of 25% and 7%. It met our marks on 6 bond lengths in graphene's holes (1.2% off on average; 4 are EXAFS fits of N-doped carbon powders) and on adatoms' sites and magnetism (5 of 6 right, but not Co's site).", "known_errors": "The search can miss a lower path or minimum. A second one, with other random starts and twice the effort, moved 5 of 58 random cases' barriers by over 0.1 eV: one down by 0.4 eV (53%), and four up by 8 to 14%. Another learned potential led DFT to a barrier over 0.1 eV lower in 2 of 27 (by 4 to 5%), and to such a deeper minimum in 1 of 28 (by 7% of its binding). Cells about twice as large moved 10 barriers by 0.05 eV on average (1.5% of their mean, but 45% of the smallest), and their binding energies by up to 7%, though the cases that depend most on the k-mesh weren't among them. In 4 cases VASP, on the same structures, differed by up to 0.02 eV in the barrier (at most 8%) and up to 0.13 eV in the binding energy (29% of that one).", "definitions": "A minimum counts if the guest has pulled none of the sheet's atoms from its place and lies within 4.7 Å of the defect's axis, or else only where no other was found. A landing is the lowest such one that an atom dropped from that side relaxed into, which can lie within the sheet, or at which the proposed paths stopped at over 2.2 Å from the middle on that side, if the way from there has the same top. A barrier is the path's top over that landing, so it leaves out the energy to get away again afterwards. The binding energy is the free atom's and the empty sheet's, less that of the deepest minimum that counts, which needn't lie on the path. A height is over the sheet's middle plane, as that lies about the atom. The solid metal is fcc Au.", "empty_sheet": {"cell": "W26Se48", "unstrained_lattice_constant_A": 3.299, "faces_are_alike": true, "widest_straight_channel_radius_to_the_nuclei_A": 3.27, "cell_moment_muB": {"r²SCAN+rVV10": 0.0, "HSE06+rVV10": 0.0, "rev-vdW-DF2": 0.0, "RPBE": 0.0}, "highest_filled_and_lowest_empty_level_from_the_upper_vacuum_eV": {"r²SCAN+rVV10": [-5.24, -4.92], "HSE06+rVV10": [-5.53, -4.79]}, "about": "This is the lowest form that was found from starts near the plain cut. One whose atoms have hopped to other sites could be lower.", "largest_move_as_the_opening_relaxed_A": 0.46}, "free_atom_moment_muB": {"r²SCAN+rVV10": 1.0, "HSE06+rVV10": 1.0, "rev-vdW-DF2": 1.0, "RPBE": 1.0}, "outcome": "From above the atom relaxes as far as it does from below, so no barrier was found on the way in. What holds it back is the depth of its minimum. In r²SCAN+rVV10 the opening holds the atom 4.6 eV more tightly than the perfect sheet does, so getting away costs more than passing.", "energies": {"barrier_from_above_eV": {"r²SCAN+rVV10": 0.0}, "binding_energy_eV": {"r²SCAN+rVV10": 5.53, "HSE06+rVV10": 5.24, "rev-vdW-DF2": 5.04, "RPBE": 4.31}, "deepest_minimum_over_the_solid_metal_eV": {"r²SCAN+rVV10": -1.71}, "deepest_minimum_over_an_adatom_on_the_perfect_sheet_eV": {"r²SCAN+rVV10": -4.58, "HSE06+rVV10": -4.44, "rev-vdW-DF2": -4.18, "RPBE": -4.05}}, "agreement": {"binding_energy": "The 4 functionals span 1.22 eV (22% of r²SCAN+rVV10's value), and agree on the sign."}, "landing_from_above": {"height_A": -0.0, "nearest_neighbours_A": {"W": [3.08, 3.08, 3.08, 3.08, 3.08, 3.08]}, "guest_hirshfeld_moment_muB": 0.18, "guest_bader_charge_e": -0.6, "largest_move_of_a_sheet_atom_A": 0.24, "cell_moment_muB": {"r²SCAN+rVV10": 5.0, "HSE06+rVV10": 5.0, "rev-vdW-DF2": 3.0, "RPBE": 5.0}, "highest_filled_and_lowest_empty_level_from_the_upper_vacuum_eV": {"r²SCAN+rVV10": [-5.36, -4.97], "HSE06+rVV10": [-5.57, -4.9]}}, "structures": {"about": "Cartesian positions in Å, from r²SCAN+rVV10, of the guest and of 24 of the sheet's atoms about its way.", "cell": [[14.846, 8.572, 0.0], [-14.846, 8.572, 0.0], [0.0, 0.0, 17.0]], "empty": ["W 3.24 -0.38 0.00", "Se 4.90 -1.01 1.70", "Se 4.90 -1.01 -1.70", "Se -2.94 1.70 1.58", "Se -2.94 1.70 -1.58", "W -1.34 2.98 0.00", "Se -1.60 4.74 1.70", "Se -1.60 4.74 -1.70", "W 1.35 2.98 0.00", "Se 2.91 1.67 1.58", "Se 2.91 1.67 -1.58", "Se 1.60 4.74 1.71", "Se 1.60 4.74 -1.71", "W -1.91 -2.66 0.00", "Se 0.01 -3.35 1.58", "Se 0.01 -3.35 -1.58", "W 1.95 -2.62 0.00", "Se 3.32 -3.74 1.70", "Se 3.32 -3.74 -1.70", "Se -3.31 -3.75 1.71", "Se -3.31 -3.75 -1.71", "Se -4.90 -0.99 1.70", "Se -4.90 -0.99 -1.70", "W -3.25 -0.33 0.00"], "landing_from_above": ["Au 0.00 0.00 0.00", "W 3.07 -0.21 0.00", "Se 4.82 -0.93 1.66", "Se 4.82 -0.93 -1.66", "Se -2.99 1.73 1.64", "Se -2.99 1.73 -1.64", "W -1.35 2.77 0.00", "Se -1.60 4.64 1.66", "Se -1.60 4.64 -1.66", "W 1.35 2.77 0.00", "Se 2.99 1.73 1.64", "Se 2.99 1.73 -1.64", "Se 1.60 4.64 1.66", "Se 1.60 4.64 -1.66", "W -1.72 -2.56 0.00", "Se 0.00 -3.46 1.64", "Se 0.00 -3.46 -1.64", "W 1.72 -2.56 0.00", "Se 3.22 -3.71 1.66", "Se 3.22 -3.71 -1.66", "Se -3.22 -3.71 1.66", "Se -3.22 -3.71 -1.66", "Se -4.82 -0.93 1.66", "Se -4.82 -0.93 -1.66", "W -3.07 -0.21 0.00"]}, "run_times": ["relaxation with r²SCAN+rVV10 in our DFT code (3 atoms): 8 s on 8 vCPUs (AMD EPYC).", "starting structures, relaxed by the learned potential PET-MAD-S 1.6 (74 atoms): 56 s on 4 vCPUs (AMD EPYC).", "r²SCAN+rVV10 relaxations in our DFT code, with searches for lower electronic states, 22 runs (74 to 75 atoms): 590 to 2,005 s each on 16 vCPUs (AMD EPYC, Intel Xeon).", "a search for resting places and paths, by the learned potential PET-MAD-S 1.6 (75 atoms): 237 s on 8 vCPUs (AMD EPYC).", "single points in our DFT code, with searches for lower electronic states, by r²SCAN+rVV10, rev-vdW-DF2, RPBE, 4 runs (1 to 75 atoms): 32 to 2,784 s each on 16 vCPUs (AMD EPYC, AMD EPYC 9755).", "HSE06+rVV10 single point in our DFT code, started from r²SCAN+rVV10's, with searches for lower electronic states, 3 runs (1 to 75 atoms): 14 to 120 s each on one H200.", "r²SCAN+rVV10 relaxation of the solid metal in our DFT code (1 atoms): 7 s on 8 vCPUs (AMD EPYC)."]}